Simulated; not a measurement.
{"material": "amorphous SiO₂/largely crystalline HfO₂ with an oxide layer of Bi", "family": "dipole layers between amorphous silica and largely crystalline hafnia", "design": {"dopant": "Bi", "codopant": null, "share": 50}, "added_cations_1e14_per_cm2": {"Bi": 7.26}, "method": "Learned potentials made this structure. NEP89 quenched the two films, and PET-MAD relaxed them, and then, with every mass set to 25 u, melted the middle of the stack at 5000 K, held it at 3200 K for 4.5 ps, cooled it to 1400 K in 9 ps and then to 100 K, and relaxed it. r²SCAN at 500 eV (PAW, Γ point, dipole correction) then relaxed it for up to 12 steps, towards 0.12 eV/Å. Atoms tagged 0 stayed where the potentials put them, and those tagged 2 moved as one body. The undoped stacks' and crystalline oxides' values were calculated beforehand in the DFT code, with the same PAW files. A threshold shift is the vacuum step of a blank, which is the same stack with a layer of HfO₂, less this stack's.", "check_against_measurements": "This method missed its check: for six elements, differences between mean shifts were 0.32 V off, where 0.25 was allowed and predicting no change gives 0.44. That supports a large change's direction, and not its size. The other quantities are unchecked. No measured shift was compared for Bi.", "limits": "There is no silicon channel, gate metal or fixed charge, and the layer was put at the interface by hand. The potentials have no explicit long-range electrostatics. PET-MAD's energies favour large dipoles more than r²SCAN's do, so it probably exaggerates differences between layers. The slab's free faces can set its gap. The melt's height is fixed by an assumed volume for each oxide, which the added thickness mostly repeats.", "note": "This is one small glass. Its step scatters from glass to glass by 0.6 to 1.2 V, depending on the layer, so only the mean of many is a prediction. A state's shares are as the DFT code divides it among the atoms, and another division would give other shares.", "zero_of_the_shifts": "The blank only adds HfO₂ to HfO₂, which should shift nothing, yet its vacuum step lies 0.26 ± 0.05 V from that of the stack with no layer, for an unknown cause. So the zero of these shifts is unsure by about that much, and those from the blank were mostly more negative than the measured ones.", "threshold_shift_of_all_cells_V": {"mean": -0.673, "standard_error": 0.064, "cells": 128, "mean_from_the_stack_with_no_layer": -0.408}, "r2SCAN": {"vacuum_step_hafnia_less_silica_eV": -1.279, "slab_gap_eV": 3.68, "highest_filled_state_shares": {"O": 0.81, "Si": 0.0, "Hf": 0.03, "Bi": 0.15}, "lowest_empty_state_shares": {"O": 0.46, "Si": 0.0, "Hf": 0.1, "Bi": 0.44}, "threshold_shift_V": -0.149, "largest_force_left_eV_per_angstrom": 0.403, "dopants": {"Bi": {"effective_coordination_number": 3.81, "oxygen_bond_angstrom": 2.182, "share_of_its_oxygens_on_Si": 0.36, "share_of_its_oxygens_on_Hf": 0.71}}, "Si_O_Si_bridges": 41, "oxygens_on_one_Si": 14, "O_O_bonds": 0}, "structure_from_the_learned_potentials": {"cell_angstrom": [10.5, 10.5, 30.0], "elements": "O Si Si Si O O O Si O O O Si Si O Si O Si Si Si O Si O O Si O O O Si Si O O O O O Si O O Si O O Si O O O O Si O O Si O O O O Si O Si O O O Si Si O O Si O O O O O O O O O O O O O O O Hf O O O Hf O O O Hf O O Hf O Hf O O O O Hf O O O Hf O O Hf O O Hf Hf Hf O O O Hf O Hf O O O O O Hf Hf Hf Hf O O O Hf Hf O O Hf O O O Hf Hf Hf O Hf O O O O Bi O O O Bi O Bi O Bi Bi O O Bi O Bi Bi O O O", "tags": "00111100000110111001000110100110001110100111110011010100111110001101111012212111111212121221211121122221122121122121221212122111122212221121222111111111111111111111", "positions_angstrom": [[3.377, 3.662, 6.056], [4.443, 4.417, 7.04], [7.175, 6.608, 9.238], [4.867, 2.083, 12.072], [7.934, 7.092, 12.393], [2.798, 7.504, 15.878], [4.053, 10.207, 8.504], [3.452, 9.07, 7.502], [10.32, 10.194, 5.869], [0.429, 7.787, 7.153], [9.6, 4.135, 7.367], [3.928, 8.883, 12.2], [4.852, 10.428, 9.922], [0.727, 4.237, 5.412], [7.036, 4.672, 14.821], [4.245, 1.085, 10.906], [1.1, 7.896, 11.575], [1.226, 7.245, 8.501], [0.24, 4.218, 8.486], [4.388, 9.967, 13.305], [5.361, 7.169, 6.984], [0.87, 9.965, 8.324], [9.397, 2.346, 5.379], [8.584, 8.238, 11.422], [0.708, 1.224, 10.2], [4.699, 8.564, 6.597], [10.486, 2.962, 12.047], [9.644, 3.925, 5.78], [10.428, 0.563, 8.999], [1.463, 6.58, 12.466], [9.041, 10.372, 9.453], [4.219, 6.012, 6.917], [7.773, 5.666, 8.012], [6.551, 6.678, 5.992], [1.276, 2.214, 11.317], [4.78, 3.497, 11.217], [9.943, 3.817, 9.789], [0.819, 9.331, 6.824], [5.962, 3.958, 15.797], [2.749, 7.837, 8.339], [1.814, 3.294, 6.259], [8.373, 1.911, 10.827], [4.14, 2.215, 13.542], [1.799, 1.427, 12.595], [8.171, 3.509, 14.517], [4.011, 8.001, 16.823], [6.019, 4.172, 6.647], [0.948, 5.666, 8.597], [7.846, 0.392, 10.411], [6.418, 0.361, 9.657], [9.992, 1.498, 7.746], [10.099, 8.454, 11.974], [1.41, 1.772, 5.848], [3.664, 4.058, 10.12], [2.364, 9.515, 6.373], [7.235, 5.285, 6.502], [4.375, 7.462, 12.794], [2.295, 3.238, 10.578], [0.831, 7.715, 9.99], [9.21, 3.288, 11.101], [7.295, 5.64, 12.023], [4.112, 3.984, 8.564], [5.928, 7.349, 8.512], [10.37, 1.303, 6.165], [6.601, 5.782, 10.546], [9.818, 9.135, 18.584], [1.483, 3.366, 7.857], [8.287, 7.632, 9.9], [4.755, 9.08, 10.8], [8.363, 4.434, 11.804], [3.422, 5.597, 10.499], [8.346, 4.826, 5.386], [1.724, 1.457, 21.046], [3.387, 5.369, 22.804], [10.386, 0.118, 22.801], [1.712, 3.959, 20.659], [6.886, 7.896, 22.614], [2.177, 4.357, 14.478], [8.608, 1.82, 20.809], [3.336, 2.725, 20.496], [1.696, 5.026, 17.196], [4.879, 9.226, 16.151], [6.881, 6.576, 18.934], [10.387, 3.895, 24.19], [3.336, 6.316, 19.23], [8.635, 2.601, 24.561], [7.765, 5.848, 15.662], [1.637, 1.232, 23.084], [3.765, 3.88, 18.786], [5.136, 7.854, 24.569], [3.387, 3.894, 24.186], [2.848, 0.895, 15.46], [5.138, 1.231, 23.084], [1.628, 9.146, 20.087], [5.022, 9.082, 20.585], [6.647, 1.091, 15.274], [3.385, 2.643, 22.6], [6.665, 2.523, 17.057], [0.66, 2.334, 15.749], [1.64, 5.042, 24.62], [3.387, 0.116, 22.798], [8.637, 6.487, 23.101], [1.636, 2.601, 24.554], [6.447, 5.185, 13.349], [3.294, 7.94, 20.426], [8.637, 10.298, 24.618], [10.388, 5.371, 22.808], [2.092, 2.326, 14.3], [10.386, 9.151, 24.196], [1.462, 5.387, 19.204], [5.239, 6.65, 20.941], [5.137, 2.6, 24.556], [10.379, 2.646, 22.602], [8.58, 0.105, 19.295], [5.137, 5.04, 24.619], [10.252, 7.933, 20.383], [10.378, 7.898, 22.615], [8.634, 7.855, 24.576], [8.611, 6.82, 20.998], [6.885, 2.644, 22.601], [10.492, 3.756, 18.854], [8.636, 1.234, 23.086], [6.659, 2.682, 20.44], [5.139, 6.483, 23.097], [6.888, 3.893, 24.189], [10.418, 1.04, 19.127], [5.078, 1.445, 20.834], [6.878, 1.31, 18.903], [4.706, 0.391, 14.996], [3.387, 9.15, 24.193], [6.889, 5.37, 22.806], [1.638, 10.296, 24.614], [0.133, 2.535, 20.464], [5.136, 10.296, 24.615], [1.634, 7.855, 24.568], [8.639, 5.042, 24.621], [6.929, 7.976, 20.494], [5.186, 5.368, 19.313], [6.887, 9.149, 24.195], [1.547, 6.761, 20.987], [1.637, 6.484, 23.098], [6.888, 0.116, 22.801], [3.384, 7.894, 22.612], [5.143, 4.004, 20.829], [7.874, 9.729, 11.59], [3.428, 5.652, 12.608], [8.564, 9.385, 20.826], [2.318, 8.953, 11.848], [6.592, 3.829, 18.693], [7.138, 7.436, 17.005], [6.973, 9.246, 18.755], [1.277, 10.145, 18.249], [0.009, 6.631, 18.917], [1.326, 6.067, 15.443], [7.996, 1.528, 13.782], [6.388, 1.663, 12.439], [4.901, 1.583, 16.952], [9.863, 3.636, 16.749], [3.522, 8.671, 18.259], [3.094, 2.797, 17.114], [5.037, 10.421, 18.896], [8.597, 2.031, 17.08], [2.798, 1.495, 18.777], [5.099, 6.795, 17.092]]}, "structure_after_r2SCAN": {"cell_angstrom": [10.5, 10.5, 30.0], "elements": "O Si Si Si O O O Si O O O Si Si O Si O Si Si Si O Si O O Si O O O Si Si O O O O O Si O O Si O O Si O O O O Si O O Si O O O O Si O Si O O O Si Si O O Si O O O O O O O O O O O O O O O Hf O O O Hf O O O Hf O O Hf O Hf O O O O Hf O O O Hf O O Hf O O Hf Hf Hf O O O Hf O Hf O O O O O Hf Hf Hf Hf O O O Hf Hf O O Hf O O O Hf Hf Hf O Hf O O O O Bi O O O Bi O Bi O Bi Bi O O Bi O Bi Bi O O O", "tags": "00111100000110111001000110100110001110100111110011010100111110001101111012212111111212121221211121122221122121122121221212122111122212221121222111111111111111111111", "positions_angstrom": [[3.377, 3.662, 6.056], [4.443, 4.417, 7.04], [7.178, 6.608, 9.217], [4.794, 2.084, 12.007], [7.842, 7.06, 12.377], [1.848, 7.723, 15.602], [4.053, 10.207, 8.504], [3.452, 9.07, 7.502], [10.32, 10.194, 5.869], [0.429, 7.787, 7.153], [9.6, 4.135, 7.367], [3.812, 8.872, 12.179], [4.842, 10.43, 9.928], [0.727, 4.237, 5.412], [6.52, 4.686, 14.688], [4.168, 1.116, 10.815], [1.015, 7.852, 11.547], [1.226, 7.245, 8.501], [0.24, 4.218, 8.486], [4.137, 10.012, 13.258], [5.361, 7.169, 6.984], [0.87, 9.965, 8.324], [9.397, 2.346, 5.379], [8.51, 8.219, 11.437], [0.758, 1.339, 10.074], [4.699, 8.564, 6.597], [10.588, 3.011, 12.062], [9.644, 3.925, 5.78], [10.428, 0.563, 8.999], [1.358, 6.524, 12.429], [9.056, 10.425, 9.549], [4.219, 6.012, 6.917], [7.773, 5.666, 8.012], [6.551, 6.678, 5.992], [1.384, 2.223, 11.214], [4.831, 3.5, 11.166], [9.934, 3.823, 9.812], [0.819, 9.331, 6.824], [5.382, 4.024, 15.615], [2.749, 7.837, 8.339], [1.814, 3.294, 6.259], [8.414, 1.912, 10.979], [4.002, 2.262, 13.408], [1.794, 1.362, 12.459], [7.633, 3.52, 14.4], [3.094, 8.148, 16.541], [6.019, 4.172, 6.647], [0.948, 5.666, 8.597], [7.84, 0.418, 10.511], [6.424, 0.366, 9.72], [9.992, 1.498, 7.746], [10.028, 8.392, 11.986], [1.41, 1.772, 5.848], [3.726, 4.127, 10.126], [2.364, 9.515, 6.373], [7.235, 5.285, 6.502], [4.243, 7.479, 12.853], [2.326, 3.345, 10.565], [0.754, 7.709, 9.963], [9.23, 3.305, 11.161], [7.222, 5.608, 11.974], [4.112, 3.984, 8.564], [5.928, 7.349, 8.512], [10.37, 1.303, 6.165], [6.621, 5.715, 10.47], [8.874, 8.929, 18.516], [1.483, 3.366, 7.857], [8.247, 7.65, 9.905], [4.713, 9.093, 10.828], [8.38, 4.458, 11.877], [3.497, 5.656, 10.559], [8.346, 4.826, 5.386], [0.711, 1.311, 20.891], [2.398, 5.22, 22.659], [9.397, -0.031, 22.656], [0.736, 3.826, 20.567], [5.896, 7.747, 22.469], [1.748, 4.384, 14.407], [7.645, 1.664, 20.681], [2.355, 2.553, 20.377], [0.821, 5.172, 16.96], [3.865, 9.515, 16.087], [5.746, 6.496, 18.722], [9.398, 3.746, 24.044], [2.439, 6.251, 19.056], [7.646, 2.452, 24.416], [7.201, 5.854, 15.583], [0.647, 1.082, 22.938], [2.663, 3.793, 18.704], [4.146, 7.704, 24.424], [2.398, 3.744, 24.041], [1.986, 1.189, 15.152], [4.149, 1.082, 22.938], [0.666, 8.987, 19.955], [4.047, 8.975, 20.352], [5.877, 1.095, 15.337], [2.396, 2.493, 22.455], [5.783, 2.568, 16.964], [-0.465, 2.501, 15.129], [0.651, 4.892, 24.475], [2.397, -0.034, 22.653], [7.647, 6.338, 22.956], [0.646, 2.452, 24.409], [6.16, 5.223, 13.159], [2.351, 7.824, 20.279], [7.648, 10.149, 24.472], [9.398, 5.222, 22.663], [1.11, 2.535, 13.997], [9.396, 9.002, 24.051], [0.607, 5.234, 19.031], [4.258, 6.522, 20.834], [4.147, 2.451, 24.41], [9.39, 2.497, 22.457], [7.617, -0.076, 19.218], [4.148, 4.891, 24.474], [9.283, 7.693, 20.238], [9.388, 7.749, 22.47], [7.645, 7.706, 24.431], [7.592, 6.641, 20.823], [5.896, 2.495, 22.456], [9.876, 3.499, 18.548], [7.647, 1.085, 22.941], [5.687, 2.509, 20.322], [4.15, 6.334, 22.952], [5.899, 3.744, 24.044], [9.436, 0.879, 18.963], [4.115, 1.293, 20.68], [6.0, 1.221, 18.713], [3.923, 0.694, 14.787], [2.397, 9.0, 24.048], [5.899, 5.22, 22.661], [0.648, 10.147, 24.469], [-0.823, 2.401, 20.285], [4.146, 10.147, 24.47], [0.645, 7.706, 24.423], [7.649, 4.893, 24.476], [5.934, 7.84, 20.342], [4.187, 5.185, 19.273], [5.898, 9.0, 24.05], [0.602, 6.601, 20.822], [0.648, 6.335, 22.952], [5.898, -0.033, 22.656], [2.395, 7.745, 22.467], [4.149, 3.84, 20.752], [7.838, 9.714, 11.644], [3.344, 5.648, 12.668], [7.562, 9.223, 20.737], [2.219, 8.906, 11.787], [5.629, 3.754, 18.654], [6.22, 7.404, 16.843], [6.064, 9.113, 18.602], [0.325, 9.962, 18.141], [-0.985, 6.339, 18.825], [0.626, 6.092, 15.1], [7.524, 1.43, 14.079], [6.288, 1.563, 12.379], [3.911, 1.832, 16.786], [9.021, 3.814, 16.529], [2.573, 8.593, 18.069], [1.952, 2.601, 17.052], [4.088, 10.307, 18.616], [7.74, 2.23, 16.869], [1.929, 1.216, 18.697], [4.19, 6.932, 16.556]]}, "run_times": ["melt and quench of 2 cells with the learned potential PET-MAD, 64 runs (164 atoms): 2,056 to 6,137 s each on 4 vCPUs (AMD EPYC, Intel Xeon).", "r²SCAN relaxation, 128 runs (164 atoms): 102 to 1,683 s each on 16 vCPUs (AMD EPYC, Intel Xeon).", "HSE06 single point, 4 runs (164 atoms): 392 to 1,036 s each on 16 vCPUs (AMD EPYC, Intel Xeon)."]}